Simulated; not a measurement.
{"series": "HfO2 with n Al on cation sites, n Sc on cation sites and n anion vacancies, in a cell of 32 formula units, stress-free", "what_changes": "the number n", "about": "These values are gathered from the members' own records, and the series may have further members that aren't given here. A pair of members is compared in the methods that have both. The methods disagree on it if two put it in opposite orders, each by more than any stated margin, and it's otherwise too close to tell if one is within that margin. Signs are counted likewise. A percentage is null where the mean size is within the margin. Agreement between methods doesn't show that they're right.", "quantities": [{"quantity": "the monoclinic (P2₁/c) phase's energy over the polar phase's, in meV per formula unit", "methods_and_checks": ["DFT, from structures that the learned potential PET-MAD proposed. Each semilocal functional has its own relaxations, and any other method is a single point on those of r²SCAN+rVV10. The nearest checks against measurements follow, for r²SCAN+rVV10. The tetragonal phase's energy over the monoclinic's at 0 K, against the heats of that change in hot HfO2 and ZrO2: 28% too high on 2 values (mark 30%); the change is 98% off. This missed our marks. Whether the dopants with which one lab found a high remanent polarisation (Y, La, Sr, Ba, Nd, Sm and Er) favour polar over monoclinic HfO2, at 6.25%, more than those with a low one (Al, Ga, In, Mg, Co and Ni): 42 of 42 pairs go the right way. This met our marks. The order within either group wasn't tested. Which way HfO2's phases move with more Y, Sr, Ba, Mg or Ce, against experiment: 5 of 6 go the right way. This met our marks. The wrong one is Mg's."], "members": [{"member": "n = 0 (Hf32O64)", "r²SCAN+rVV10": -44.2, "r²SCAN": -61.7, "PBEsol": -60.8, "LDA": -49.6, "HSE06": -69.3, "RPA@r²SCAN": -45.1}, {"member": "n = 1 (Hf30AlScO63)", "r²SCAN+rVV10": -45.0, "r²SCAN": -60.8, "PBEsol": -61.3, "LDA": -51.7, "HSE06": -69.4}, {"member": "n = 2 (Hf28Al2Sc2O62)", "r²SCAN": -56.5, "PBEsol": -54.6, "HSE06": -64.3}]}, {"quantity": "the tetragonal (P4₂/nmc) phase's energy over the polar phase's, in meV per formula unit", "methods_and_checks": ["DFT, from structures that the learned potential PET-MAD proposed. Each semilocal functional has its own relaxations, and any other method is a single point on those of r²SCAN+rVV10. The nearest checks against measurements follow, for r²SCAN+rVV10. The tetragonal phase's energy over the monoclinic's at 0 K, against the heats of that change in hot HfO2 and ZrO2: 28% too high on 2 values (mark 30%); the change is 98% off. This missed our marks. Whether the dopants with which one lab found a high remanent polarisation (Y, La, Sr, Ba, Nd, Sm and Er) favour polar over monoclinic HfO2, at 6.25%, more than those with a low one (Al, Ga, In, Mg, Co and Ni): 42 of 42 pairs go the right way. This met our marks. The order within either group wasn't tested. Which way HfO2's phases move with more Y, Sr, Ba, Mg or Ce, against experiment: 5 of 6 go the right way. This met our marks. The wrong one is Mg's."], "members": [{"member": "n = 0 (Hf32O64)", "r²SCAN+rVV10": 81.3, "r²SCAN": 82.7, "PBEsol": 75.3, "LDA": 68.3, "HSE06": 77.2, "RPA@r²SCAN": 74.4}, {"member": "n = 1 (Hf30AlScO63)", "note": "Its own record lists a doubt. The cell that is listed as tetragonal is so only on average. It has distorted with the cell's own period, and only 46% of the Hf and Zr that could have eight bonds keep them. An undistorted tetragonal phase would lie higher.", "r²SCAN+rVV10": 29.5, "r²SCAN": 27.3, "PBEsol": 25.6, "LDA": 22.6, "HSE06": 20.4}, {"member": "n = 2 (Hf28Al2Sc2O62)", "note": "Its own record lists a doubt. The cell that is listed as tetragonal is so only on average. It has distorted with the cell's own period, and only 48% of the Hf and Zr that could have eight bonds keep them. An undistorted tetragonal phase would lie higher.", "r²SCAN": -20.9, "PBEsol": -17.6, "HSE06": -21.8}]}, {"quantity": "the polar phase's gap, in eV", "methods_and_checks": ["DFT, from structures that the learned potential PET-MAD proposed. Each semilocal functional has its own relaxations, and any other method is a single point on those of r²SCAN+rVV10. The gap counts a defect's level. The nearest checks against measurements follow. The HSE06 gap, against a film of Hf0.5Zr0.5O2: 6% too high on 1 value (mark 10%). This met our marks."], "members": [{"member": "n = 0 (Hf32O64)", "r²SCAN+rVV10": 4.98, "r²SCAN": 4.98, "PBEsol": 4.38, "LDA": 4.37, "HSE06": 6.14, "G₀W₀@r²SCAN": 6.47}, {"member": "n = 1 (Hf30AlScO63)", "r²SCAN+rVV10": 4.23, "r²SCAN": 4.31, "PBEsol": 3.76, "LDA": 3.73, "HSE06": 5.37}, {"member": "n = 2 (Hf28Al2Sc2O62)", "r²SCAN+rVV10": 4.6, "r²SCAN": 4.64, "PBEsol": 4.07, "LDA": 4.05, "HSE06": 5.74}], "agreement": {"margin": 0.03, "all methods": {"on_each_member's_sign": {"agree": 3, "disagree": 0}, "on_each_pair's_order": {"agree": 3, "disagree": 0}}, "r²SCAN against r²SCAN+rVV10": {"on_each_member's_sign": {"agree": 3, "disagree": 0}, "on_each_pair's_order": {"agree": 3, "disagree": 0}, "mean_difference": 0.04, "mean_absolute_difference_as_percent_of_the_mean_size": 0.9, "mean_absolute_difference_in_changes_between_members_as_percent_of_their_mean_size": 10.7}, "PBEsol against r²SCAN+rVV10": {"on_each_member's_sign": {"agree": 3, "disagree": 0}, "on_each_pair's_order": {"agree": 3, "disagree": 0}, "mean_difference": -0.533, "mean_absolute_difference_as_percent_of_the_mean_size": 11.6, "mean_absolute_difference_in_changes_between_members_as_percent_of_their_mean_size": 17.3}, "LDA against r²SCAN+rVV10": {"on_each_member's_sign": {"agree": 3, "disagree": 0}, "on_each_pair's_order": {"agree": 3, "disagree": 0}, "mean_difference": -0.553, "mean_absolute_difference_as_percent_of_the_mean_size": 12.0, "mean_absolute_difference_in_changes_between_members_as_percent_of_their_mean_size": 14.7}, "HSE06 against r²SCAN+rVV10": {"on_each_member's_sign": {"agree": 3, "disagree": 0}, "on_each_pair's_order": {"agree": 3, "disagree": 0}, "mean_difference": 1.15, "mean_absolute_difference_as_percent_of_the_mean_size": 24.9, "mean_absolute_difference_in_changes_between_members_as_percent_of_their_mean_size": 2.7}}}, {"quantity": "the barrier to uniform reversal by the tetragonal structure, in meV per formula unit", "methods_and_checks": ["DFT, from structures that the learned potential PET-MAD proposed. Each semilocal functional has its own relaxations, and any other method is a single point on those of r²SCAN+rVV10. A barrier is its top over the starting state, so it leaves out the larger climb from any lower structure on the way. Barriers have no measured values. The nearest checks against measurements follow, for r²SCAN+rVV10. The steepest slope of a uniform reversal's energy against its polarisation, on the route where it's least, against the coercive fields along c of (111) HfO2 films with Ce, Y or Zr: 7.7 times as large on 5 values (mark 50%). This missed our marks. Films switch by nuclei and moving walls."], "members": [{"member": "n = 0 (Hf32O64)", "r²SCAN+rVV10": 85.6, "r²SCAN": 84.6, "PBEsol": 79.8, "LDA": 78.9, "HSE06": 80.2, "RPA@r²SCAN": 83.9}, {"member": "n = 1 (Hf30AlScO63)", "r²SCAN+rVV10": 67.4, "r²SCAN": 64.1, "PBEsol": 62.2, "LDA": 58.6, "HSE06": 58.5}, {"member": "n = 2 (Hf28Al2Sc2O62)", "r²SCAN+rVV10": 33.5, "r²SCAN": 37.2, "PBEsol": 33.0, "LDA": 26.8, "HSE06": 32.0}], "agreement": {"margin": 2.0, "all methods": {"on_each_member's_sign": {"agree": 3, "disagree": 0}, "on_each_pair's_order": {"agree": 3, "disagree": 0}}, "r²SCAN against r²SCAN+rVV10": {"on_each_member's_sign": {"agree": 3, "disagree": 0}, "on_each_pair's_order": {"agree": 3, "disagree": 0}, "mean_difference": -0.2, "mean_absolute_difference_as_percent_of_the_mean_size": 4.3, "mean_absolute_difference_in_changes_between_members_as_percent_of_their_mean_size": 13.4}, "PBEsol against r²SCAN+rVV10": {"on_each_member's_sign": {"agree": 3, "disagree": 0}, "on_each_pair's_order": {"agree": 3, "disagree": 0}, "mean_difference": -3.83, "mean_absolute_difference_as_percent_of_the_mean_size": 6.2, "mean_absolute_difference_in_changes_between_members_as_percent_of_their_mean_size": 10.2}, "LDA against r²SCAN+rVV10": {"on_each_member's_sign": {"agree": 3, "disagree": 0}, "on_each_pair's_order": {"agree": 3, "disagree": 0}, "mean_difference": -7.4, "mean_absolute_difference_as_percent_of_the_mean_size": 11.9, "mean_absolute_difference_in_changes_between_members_as_percent_of_their_mean_size": 4.0}, "HSE06 against r²SCAN+rVV10": {"on_each_member's_sign": {"agree": 3, "disagree": 0}, "on_each_pair's_order": {"agree": 3, "disagree": 0}, "mean_difference": -5.27, "mean_absolute_difference_as_percent_of_the_mean_size": 8.5, "mean_absolute_difference_in_changes_between_members_as_percent_of_their_mean_size": 14.2}}}, {"quantity": "the barrier to uniform reversal across the cation planes, in meV per formula unit", "methods_and_checks": ["DFT, from structures that the learned potential PET-MAD proposed. Each semilocal functional has its own relaxations, and any other method is a single point on those of r²SCAN+rVV10. A barrier is its top over the starting state, so it leaves out the larger climb from any lower structure on the way. Barriers have no measured values. The nearest checks against measurements follow, for r²SCAN+rVV10. The steepest slope of a uniform reversal's energy against its polarisation, on the route where it's least, against the coercive fields along c of (111) HfO2 films with Ce, Y or Zr: 7.7 times as large on 5 values (mark 50%). This missed our marks. Films switch by nuclei and moving walls."], "members": [{"member": "n = 0 (Hf32O64)", "r²SCAN+rVV10": 167.7, "r²SCAN": 182.0, "PBEsol": 170.5, "LDA": 166.2, "HSE06": 200.1, "RPA@r²SCAN": 180.2}, {"member": "n = 1 (Hf30AlScO63)", "r²SCAN+rVV10": 178.6, "r²SCAN": 191.4, "PBEsol": 176.4, "LDA": 171.3, "HSE06": 207.6}, {"member": "n = 2 (Hf28Al2Sc2O62)", "r²SCAN+rVV10": 178.9, "r²SCAN": 188.4, "PBEsol": 173.3, "LDA": 172.9, "HSE06": 203.3}], "agreement": {"margin": 2.0, "all methods": {"on_each_member's_sign": {"agree": 3, "disagree": 0}, "on_each_pair's_order": {"agree": 2, "disagree": 0, "too_close_to_tell": 1}}, "r²SCAN against r²SCAN+rVV10": {"on_each_member's_sign": {"agree": 3, "disagree": 0}, "on_each_pair's_order": {"agree": 2, "disagree": 0, "too_close_to_tell": 1}, "mean_difference": 12.2, "mean_absolute_difference_as_percent_of_the_mean_size": 7.0}, "PBEsol against r²SCAN+rVV10": {"on_each_member's_sign": {"agree": 3, "disagree": 0}, "on_each_pair's_order": {"agree": 2, "disagree": 0, "too_close_to_tell": 1}, "mean_difference": -1.67, "mean_absolute_difference_as_percent_of_the_mean_size": 2.0, "mean_absolute_difference_in_changes_between_members_as_percent_of_their_mean_size": 75.0}, "LDA against r²SCAN+rVV10": {"on_each_member's_sign": {"agree": 3, "disagree": 0}, "on_each_pair's_order": {"agree": 2, "disagree": 0, "too_close_to_tell": 1}, "mean_difference": -4.93, "mean_absolute_difference_as_percent_of_the_mean_size": 2.8, "mean_absolute_difference_in_changes_between_members_as_percent_of_their_mean_size": 51.8}, "HSE06 against r²SCAN+rVV10": {"on_each_member's_sign": {"agree": 3, "disagree": 0}, "on_each_pair's_order": {"agree": 2, "disagree": 0, "too_close_to_tell": 1}, "mean_difference": 28.6, "mean_absolute_difference_as_percent_of_the_mean_size": 16.3, "mean_absolute_difference_in_changes_between_members_as_percent_of_their_mean_size": 71.4}}}, {"quantity": "the barrier on the lowest free path found, in meV per formula unit", "methods_and_checks": ["DFT, from structures that the learned potential PET-MAD proposed. Each semilocal functional has its own relaxations, and any other method is a single point on those of r²SCAN+rVV10. A barrier is its top over the starting state, so it leaves out the larger climb from any lower structure on the way. On a free path the rows of atoms needn't reverse in step, so its barrier depends on the cell's size. The main method is r²SCAN+rVV10. The other methods have only the saddle that is highest in the main one. Barriers have no measured values. The nearest checks against measurements follow, for r²SCAN+rVV10. The steepest slope of a uniform reversal's energy against its polarisation, on the route where it's least, against the coercive fields along c of (111) HfO2 films with Ce, Y or Zr: 7.7 times as large on 5 values (mark 50%). This missed our marks. Films switch by nuclei and moving walls."], "members": [{"member": "n = 0 (Hf32O64)", "r²SCAN+rVV10": 60.9, "r²SCAN": 65.4, "PBEsol": 60.0, "LDA": 59.7}, {"member": "n = 1 (Hf30AlScO63)", "r²SCAN+rVV10": 56.9, "r²SCAN": 61.2, "PBEsol": 55.1, "LDA": 54.6}, {"member": "n = 2 (Hf28Al2Sc2O62)", "r²SCAN+rVV10": 15.3, "r²SCAN": 16.1, "PBEsol": 13.6, "LDA": 9.9, "HSE06": 11.2}]}, {"quantity": "the polarisation that reverses by the tetragonal structure, in μC/cm²", "methods_and_checks": ["DFT, from structures that the learned potential PET-MAD proposed. Each semilocal functional has its own relaxations, and any other method is a single point on those of r²SCAN+rVV10. The nearest checks against measurements follow, for r²SCAN+rVV10. The polarisation by the tetragonal route, against spontaneous ones inferred from Y-doped HfO2 films: 12% off on 3 values (mark 20%). This met our marks. That polarisation, against √3 times the remanent one of (111) HfO2 films with Ce, Y or Zr: 2.1 times as large on 5 values (mark 20%); the changes are 46% off; 2 of 2 go the right way. This missed our marks. A remanent value counts only the part of a film that is polar and switches."], "members": [{"member": "n = 0 (Hf32O64)", "r²SCAN+rVV10": 53.9, "r²SCAN": 52.2, "PBEsol": 54.4, "LDA": 56.9}, {"member": "n = 1 (Hf30AlScO63)", "r²SCAN+rVV10": 49.5, "r²SCAN": 47.3, "PBEsol": 49.9, "LDA": 52.5}, {"member": "n = 2 (Hf28Al2Sc2O62)", "r²SCAN+rVV10": 41.4, "r²SCAN": 40.3, "PBEsol": 42.3, "LDA": 43.6}], "agreement": {"margin": 0.3, "all methods": {"on_each_member's_sign": {"agree": 3, "disagree": 0}, "on_each_pair's_order": {"agree": 3, "disagree": 0}}, "r²SCAN against r²SCAN+rVV10": {"on_each_member's_sign": {"agree": 3, "disagree": 0}, "on_each_pair's_order": {"agree": 3, "disagree": 0}, "mean_difference": -1.67, "mean_absolute_difference_as_percent_of_the_mean_size": 3.5, "mean_absolute_difference_in_changes_between_members_as_percent_of_their_mean_size": 8.8}, "PBEsol against r²SCAN+rVV10": {"on_each_member's_sign": {"agree": 3, "disagree": 0}, "on_each_pair's_order": {"agree": 3, "disagree": 0}, "mean_difference": 0.6, "mean_absolute_difference_as_percent_of_the_mean_size": 1.2, "mean_absolute_difference_in_changes_between_members_as_percent_of_their_mean_size": 4.0}, "LDA against r²SCAN+rVV10": {"on_each_member's_sign": {"agree": 3, "disagree": 0}, "on_each_pair's_order": {"agree": 3, "disagree": 0}, "mean_difference": 2.73, "mean_absolute_difference_as_percent_of_the_mean_size": 5.7, "mean_absolute_difference_in_changes_between_members_as_percent_of_their_mean_size": 6.4}}}, {"quantity": "the polarisation that reverses across the cation planes, in μC/cm²", "methods_and_checks": ["DFT, from structures that the learned potential PET-MAD proposed. Each semilocal functional has its own relaxations, and any other method is a single point on those of r²SCAN+rVV10. The nearest checks against measurements follow, for r²SCAN+rVV10. The polarisation by the tetragonal route, against spontaneous ones inferred from Y-doped HfO2 films: 12% off on 3 values (mark 20%). This met our marks. That polarisation, against √3 times the remanent one of (111) HfO2 films with Ce, Y or Zr: 2.1 times as large on 5 values (mark 20%); the changes are 46% off; 2 of 2 go the right way. This missed our marks. A remanent value counts only the part of a film that is polar and switches."], "members": [{"member": "n = 0 (Hf32O64)", "r²SCAN+rVV10": 68.2, "r²SCAN": 69.3, "PBEsol": 67.7, "LDA": 67.4}, {"member": "n = 1 (Hf30AlScO63)", "r²SCAN+rVV10": 72.7, "r²SCAN": 74.0, "PBEsol": 72.4, "LDA": 72.2}, {"member": "n = 2 (Hf28Al2Sc2O62)", "r²SCAN+rVV10": 77.3, "r²SCAN": 77.6, "PBEsol": 76.4, "LDA": 77.3}], "agreement": {"margin": 0.3, "all methods": {"on_each_member's_sign": {"agree": 3, "disagree": 0}, "on_each_pair's_order": {"agree": 3, "disagree": 0}}, "r²SCAN against r²SCAN+rVV10": {"on_each_member's_sign": {"agree": 3, "disagree": 0}, "on_each_pair's_order": {"agree": 3, "disagree": 0}, "mean_difference": 0.9, "mean_absolute_difference_as_percent_of_the_mean_size": 1.2, "mean_absolute_difference_in_changes_between_members_as_percent_of_their_mean_size": 11.0}, "PBEsol against r²SCAN+rVV10": {"on_each_member's_sign": {"agree": 3, "disagree": 0}, "on_each_pair's_order": {"agree": 3, "disagree": 0}, "mean_difference": -0.567, "mean_absolute_difference_as_percent_of_the_mean_size": 0.8, "mean_absolute_difference_in_changes_between_members_as_percent_of_their_mean_size": 6.6}, "LDA against r²SCAN+rVV10": {"on_each_member's_sign": {"agree": 3, "disagree": 0}, "on_each_pair's_order": {"agree": 3, "disagree": 0}, "mean_difference": -0.433, "mean_absolute_difference_as_percent_of_the_mean_size": 0.6, "mean_absolute_difference_in_changes_between_members_as_percent_of_their_mean_size": 8.8}}}]}